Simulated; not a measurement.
{"formula": "CaPt2GeSi", "space_group": "P4/nmm", "property": "band gap", "method": {"name": "HSE06, without phonons or spin–orbit coupling", "program": "dft", "known_error": "In our tests HSE06 closed several narrow gaps, of up to 0.3 eV, and an optical one of 0.75 eV. A zero can also be false where the real crystal has a lower symmetry."}, "values": {"band_gap_eV": 0.0, "band_gap_with_spin_orbit_eV": null}, "structure": {"origin_choice": 2, "cell": {"a": 4.244, "c": 10.023}, "sites": [["Ca", "2c", 0.25, 0.25, 0.2506], ["Pt", "2a", 0.75, 0.25, 0], ["Pt", "2c", 0.25, 0.25, 0.6392], ["Ge", "2b", 0.75, 0.25, 0.5], ["Si", "2c", 0.25, 0.25, 0.875]], "relaxed_in": "r²SCAN", "starting_structure": "a calculated one from the Open Quantum Materials Database"}, "ground_state": {"method": "r²SCAN", "program": "dft", "energy_above_hull_meV_per_atom": 0, "band_gap_eV": 0.0, "band_gap_with_spin_orbit_eV": 0.0, "magnetic_order": "none"}, "notes_on_the_results": {"notes": ["HSE06 with spin–orbit coupling wasn't run, since so plain a metal would have no gap with it either."]}, "run_times": {"this_property": ["HSE06 single point with band energies (10 atoms, 147 k-points, bands at 9 k-points): 31 s on 16 vCPUs (AMD EPYC)."]}}